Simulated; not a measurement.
{"formula": "ReF7", "space_group": "P-1", "property": "electric field gradients and quadrupole couplings", "method": {"name": "r²SCAN+rVV10", "program": "dft", "known_error": "In our tests on 74 crystals, 83 quadrupole couplings of various elements lay typically 10% from the measured ones, and within 25% four times in five, though small ones can be far off."}, "notes": ["The gradients are for atoms at rest. Vzz is the tensor's principal value of largest size. A coupling is the size of eQVzz/h, for the isotope's tabulated quadrupole moment Q (Stone, IAEA, INDC(NDS)-0833, 2021). A site's number counts its element's sites in the structure's order. The gradients are calculated with harder PAW data than usual, which can change the gradients at elements other than Re by about a tenth.", "Spin–orbit coupling is left out, which can move the gradients at and beside Re. In our tests it moved some heavy elements' by next to nothing, and Bi's in Bi₂Se₃ by over half.", "The remaining notes are on the crystal's structure and ground state.", "In a crystal of molecules, the gap in r²SCAN+rVV10 was typically 35 to 45% narrower than by G₀W₀ in our tests."], "caution": "Some of these results are doubtful; see the notes after them.", "values": {"sites": {"Re": {"Vzz_1e21_V_per_m2": 17.0, "asymmetry": 0.59, "Vzz_axis": "at 35° to its shortest bond (to F)", "isotope": "187Re", "quadrupole_coupling_size_MHz": 798, "highest_NQR_line_MHz": 226}, "F1": {"Vzz_1e21_V_per_m2": 17.3, "asymmetry": 0.28}, "F2": {"Vzz_1e21_V_per_m2": 15.7, "asymmetry": 0.53}, "F3": {"Vzz_1e21_V_per_m2": 11.9, "asymmetry": 0.82}, "F4": {"Vzz_1e21_V_per_m2": 16.2, "asymmetry": 0.58}, "F5": {"Vzz_1e21_V_per_m2": 14.9, "asymmetry": 0.74}, "F6": {"Vzz_1e21_V_per_m2": 16.5, "asymmetry": 0.45}, "F7": {"Vzz_1e21_V_per_m2": 12.1, "asymmetry": 0.52}}}, "structure": {"cell": {"a": 4.842, "b": 5.15, "c": 8.811, "alpha": 85.36, "beta": 98.5, "gamma": 111.75}, "sites": [["Re", "2i", 0.1367, 0.3498, 0.2457], ["F", "2i", 0.0286, 0.7467, 0.5709], ["F", "2i", 0.1195, 0.4518, 0.765], ["F", "2i", 0.2167, 0.9287, 0.8208], ["F", "2i", 0.2677, 0.6315, 0.099], ["F", "2i", 0.3372, 0.1353, 0.3508], ["F", "2i", 0.2481, 0.1931, 0.0947], ["F", "2i", 0.4222, 0.6242, 0.3633]], "relaxed_in": "r²SCAN+rVV10", "starting_structure": "a calculated one from the Materials Project"}, "ground_state": {"method": "r²SCAN+rVV10", "program": "dft", "energy_above_hull_meV_per_atom": 0, "magnetic_order": "none"}, "notes_on_the_results": {"notes": ["By Löwdin's projections, Re's d orbitals hold 4.04 electrons, and dxy + dx²−y² − (dxz + dyz)/2 − dz² is +0.01, with z along the axis of Vzz. These counts move charge from anions to cations, so they compare only between sites with like neighbours, and to about 0.03 electron. A positive imbalance makes Vzz more positive, but uneven p orbitals, which aren't counted, often outweigh it.", "Where the asymmetry is near 1, Vzz's sign and axis say little.", "The remaining notes are on the crystal's structure and ground state.", "The crystal's relaxation moved far from the starting structure."]}, "run_times": {"this_property": ["r²SCAN+rVV10 single point with electric field gradients (16 atoms, 196 k-points, 800 eV cutoff): 30 s on 16 vCPUs (Intel Xeon).", "r²SCAN+rVV10 single point (16 atoms, 196 k-points): 22 s on 16 vCPUs (Intel Xeon).", "Together these used 14 vCPU-minutes."]}}